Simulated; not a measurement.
{"formula": "BaLa2FeN4", "space_group": "Cmcm", "property": "band gap", "method": {"name": "HSE06, without phonons or spin–orbit coupling", "program": "dft", "known_error": "In our tests on 44 magnetic insulators of 3d metals, HSE06 missed the measured gap, mostly an edge of absorption, by 0.7 eV on average, and was usually too wide."}, "notes": ["Whether the gap is direct is judged in the zone of the magnetic cell, which is twice as large as the crystal's primitive cell and folds its bands.", "HSE06 can open a false gap in a magnetic chalcogenide, pnictide or intermetallic compound of V, Cr, Fe, Co or Ni that is really a metal, or make a real gap far too wide: in one of our tests three times the measured one.", "The remaining notes are on the crystal's structure and ground state.", "r²SCAN can give a metal moments that are too large, or that the real one lacks, and can choose the wrong order."], "caution": "The crystal's structure or ground state is in some doubt; see the notes after the results.", "values": {"band_gap_eV": 0.69, "gap_type": "indirect", "least_direct_gap_eV": 0.72}, "structure": {"cell": {"a": 3.634, "b": 12.585, "c": 12.406}, "sites": [["Ba", "4c", 0, 0.102, 0.25], ["La", "8f", 0, 0.369, 0.045], ["Fe", "4c", 0, 0.8168, 0.25], ["N", "4a", 0, 0, 0], ["N", "4c", 0, 0.3781, 0.25], ["N", "8f", 0, 0.2594, 0.6258]], "relaxed_in": "r²SCAN", "starting_structure": "a calculated one from the Alexandria database"}, "ground_state": {"method": "r²SCAN", "program": "dft", "energy_above_hull_meV_per_atom": 86, "band_gap_eV": 0.0, "magnetic_order": "antiferromagnetic"}, "notes_on_the_results": {"notes": ["The structure was relaxed as a metal's, since r²SCAN leaves it no gap.", "The remaining notes are on the crystal's structure and ground state.", "The ground state's bands, in r²SCAN, touch or overlap only slightly, and that functional can close a real gap."]}, "run_times": {"this_property": ["HSE06 single point with band energies, 3 runs (32 atoms, 24 k-points, bands at 5 k-points, spin-polarised): 64 to 91 s each on 32 vCPUs (AMD EPYC), summing to 4.0 min.", "PBEsol+U single point, 6 runs (32 atoms, 6 k-points, spin-polarised): 15 to 23 s each on 4 vCPUs (AMD EPYC), summing to 2.0 min.", "PBEsol+U search for the lowest filling of the orbitals (32 atoms, 6 k-points, spin-polarised, light settings): 40 s on 4 vCPUs (AMD EPYC).", "Together these used 2.3 vCPU-hours."]}}